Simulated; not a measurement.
{"series": "the step X–H → bare X + H in a nearby bond (X is the site's own atom), at the dangling bonds in a stack of SiO₂ on Si(001) (model 3)", "what_changes": "the site", "about": "These values are gathered from the members' own records, and the series may have further members that aren't given here. A pair of members is compared in the methods that have both. The methods disagree on it if two put it in opposite orders, each by more than any stated margin, and it's otherwise too close to tell if one is within that margin. Signs are counted likewise. A percentage is null where the mean size is within the margin. Agreement between methods doesn't show that they're right.", "quantities": [{"quantity": "the barrier from the start, in eV", "methods_and_checks": ["Plane-wave PAW DFT, with waves that fade out about a cutoff of 510 eV and end at 561, the one k-point (¼, ¼, ¼) and 0.01 eV of Gaussian smearing. A learned potential proposed each route, and r²SCAN and HSE06 each relaxed its ends and its elastic band, unless a member's note says otherwise. The other hybrids are single points on HSE06's path, and the other functionals on r²SCAN's. Each member has its own lowest route, so the partner atoms can differ, as well as what the series changes. A route has a start and an end. Each is this route's own local minimum, with the reactants or the products side by side, and their lowest form can lie well under it. Against 10 measured activation energies of H₂'s reaction with dangling bonds and of the H's loss, with zero-point terms, HSE06 was 0.35 eV off on average (16% of their size). That missed our marks, but beat predicting no change between like cases. The others' mean misses were: HISS 0.36 eV (17%), r²SCAN 0.39 eV (18%). At the Si and Ge of a channel, its barriers counted from H₂ in the gas were on average 0.33 eV too low (21%), and its energies to free an H atom 0.48 eV too high (18%). Some of the measured barriers count from H₂ dissolved in the oxide, which could move that first error by 0.1 eV (6%) either way. Those are all in Si, SiGe, SiC or SiO₂, and no other material's, passivant's or step's energy was checked. On SiO₂ on Si(001) (model 3): The disorder of so small a cell leaves a built-in field of about 0.5 V/nm in the film, in HSE06, which shifts its levels with depth."], "members": [{"member": "a dangling bond on Si, backed by three Si (a model of the Pb1 centre), at H109, 1.0 Å into the Si from interface 1, Si(001) under SiO₂", "HSE06": 2.6, "HISS": 2.87, "r²SCAN": 2.51, "RPBE": 2.36}, {"member": "a dangling bond on Si, backed by two Si and one O, at H111, 0.7 Å into the Si from interface 2, Si(001) under SiO₂", "HSE06": 2.95, "HISS": 3.25, "r²SCAN": 2.87, "RPBE": 2.67}], "agreement": {"margin": 0.05, "all methods": {"on_each_member's_sign": {"agree": 2, "disagree": 0}, "on_each_pair's_order": {"agree": 1, "disagree": 0}}, "HISS against HSE06": {"on_each_member's_sign": {"agree": 2, "disagree": 0}, "on_each_pair's_order": {"agree": 1, "disagree": 0}, "mean_difference": 0.285, "mean_absolute_difference_as_percent_of_the_mean_size": 10.3, "mean_absolute_difference_in_changes_between_members_as_percent_of_their_mean_size": 8.6}, "r²SCAN against HSE06": {"on_each_member's_sign": {"agree": 2, "disagree": 0}, "on_each_pair's_order": {"agree": 1, "disagree": 0}, "mean_difference": -0.085, "mean_absolute_difference_as_percent_of_the_mean_size": 3.1, "mean_absolute_difference_in_changes_between_members_as_percent_of_their_mean_size": 2.9}, "RPBE against HSE06": {"on_each_member's_sign": {"agree": 2, "disagree": 0}, "on_each_pair's_order": {"agree": 1, "disagree": 0}, "mean_difference": -0.26, "mean_absolute_difference_as_percent_of_the_mean_size": 9.4, "mean_absolute_difference_in_changes_between_members_as_percent_of_their_mean_size": 11.4}}}, {"quantity": "the reverse barrier, in eV", "methods_and_checks": ["Plane-wave PAW DFT, with waves that fade out about a cutoff of 510 eV and end at 561, the one k-point (¼, ¼, ¼) and 0.01 eV of Gaussian smearing. A learned potential proposed each route, and r²SCAN and HSE06 each relaxed its ends and its elastic band, unless a member's note says otherwise. The other hybrids are single points on HSE06's path, and the other functionals on r²SCAN's. Each member has its own lowest route, so the partner atoms can differ, as well as what the series changes. A route has a start and an end. Each is this route's own local minimum, with the reactants or the products side by side, and their lowest form can lie well under it. Against 10 measured activation energies of H₂'s reaction with dangling bonds and of the H's loss, with zero-point terms, HSE06 was 0.35 eV off on average (16% of their size). That missed our marks, but beat predicting no change between like cases. The others' mean misses were: HISS 0.36 eV (17%), r²SCAN 0.39 eV (18%). At the Si and Ge of a channel, its barriers counted from H₂ in the gas were on average 0.33 eV too low (21%), and its energies to free an H atom 0.48 eV too high (18%). Some of the measured barriers count from H₂ dissolved in the oxide, which could move that first error by 0.1 eV (6%) either way. Those are all in Si, SiGe, SiC or SiO₂, and no other material's, passivant's or step's energy was checked. On SiO₂ on Si(001) (model 3): The disorder of so small a cell leaves a built-in field of about 0.5 V/nm in the film, in HSE06, which shifts its levels with depth."], "members": [{"member": "a dangling bond on Si, backed by three Si (a model of the Pb1 centre), at H109, 1.0 Å into the Si from interface 1, Si(001) under SiO₂", "HSE06": 0.56, "HISS": 0.66, "r²SCAN": 0.54, "RPBE": 0.49}, {"member": "a dangling bond on Si, backed by two Si and one O, at H111, 0.7 Å into the Si from interface 2, Si(001) under SiO₂", "HSE06": 0.74, "HISS": 0.82, "r²SCAN": 0.74, "RPBE": 0.67}], "agreement": {"margin": 0.05, "all methods": {"on_each_member's_sign": {"agree": 2, "disagree": 0}, "on_each_pair's_order": {"agree": 1, "disagree": 0}}, "HISS against HSE06": {"on_each_member's_sign": {"agree": 2, "disagree": 0}, "on_each_pair's_order": {"agree": 1, "disagree": 0}, "mean_difference": 0.09, "mean_absolute_difference_as_percent_of_the_mean_size": 13.8, "mean_absolute_difference_in_changes_between_members_as_percent_of_their_mean_size": 11.1}, "r²SCAN against HSE06": {"on_each_member's_sign": {"agree": 2, "disagree": 0}, "on_each_pair's_order": {"agree": 1, "disagree": 0}, "mean_difference": -0.01, "mean_absolute_difference_as_percent_of_the_mean_size": 1.5, "mean_absolute_difference_in_changes_between_members_as_percent_of_their_mean_size": 11.1}, "RPBE against HSE06": {"on_each_member's_sign": {"agree": 2, "disagree": 0}, "on_each_pair's_order": {"agree": 1, "disagree": 0}, "mean_difference": -0.07, "mean_absolute_difference_as_percent_of_the_mean_size": 10.8, "mean_absolute_difference_in_changes_between_members_as_percent_of_their_mean_size": 0.0}}}, {"quantity": "the reaction energy, in eV", "methods_and_checks": ["Plane-wave PAW DFT, with waves that fade out about a cutoff of 510 eV and end at 561, the one k-point (¼, ¼, ¼) and 0.01 eV of Gaussian smearing. A learned potential proposed each route, and r²SCAN and HSE06 each relaxed its ends and its elastic band, unless a member's note says otherwise. The other hybrids are single points on HSE06's path, and the other functionals on r²SCAN's. Each member has its own lowest route, so the partner atoms can differ, as well as what the series changes. A route has a start and an end. Each is this route's own local minimum, with the reactants or the products side by side, and their lowest form can lie well under it. Against 10 measured activation energies of H₂'s reaction with dangling bonds and of the H's loss, with zero-point terms, HSE06 was 0.35 eV off on average (16% of their size). That missed our marks, but beat predicting no change between like cases. The others' mean misses were: HISS 0.36 eV (17%), r²SCAN 0.39 eV (18%). At the Si and Ge of a channel, its barriers counted from H₂ in the gas were on average 0.33 eV too low (21%), and its energies to free an H atom 0.48 eV too high (18%). Some of the measured barriers count from H₂ dissolved in the oxide, which could move that first error by 0.1 eV (6%) either way. Those are all in Si, SiGe, SiC or SiO₂, and no other material's, passivant's or step's energy was checked. On SiO₂ on Si(001) (model 3): The disorder of so small a cell leaves a built-in field of about 0.5 V/nm in the film, in HSE06, which shifts its levels with depth."], "members": [{"member": "a dangling bond on Si, backed by three Si (a model of the Pb1 centre), at H109, 1.0 Å into the Si from interface 1, Si(001) under SiO₂", "HSE06": 2.04, "HISS": 2.21, "r²SCAN": 1.97, "RPBE": 1.86}, {"member": "a dangling bond on Si, backed by two Si and one O, at H111, 0.7 Å into the Si from interface 2, Si(001) under SiO₂", "HSE06": 2.21, "HISS": 2.43, "r²SCAN": 2.13, "RPBE": 2.0}], "agreement": {"margin": 0.05, "all methods": {"on_each_member's_sign": {"agree": 2, "disagree": 0}, "on_each_pair's_order": {"agree": 1, "disagree": 0}}, "HISS against HSE06": {"on_each_member's_sign": {"agree": 2, "disagree": 0}, "on_each_pair's_order": {"agree": 1, "disagree": 0}, "mean_difference": 0.195, "mean_absolute_difference_as_percent_of_the_mean_size": 9.2, "mean_absolute_difference_in_changes_between_members_as_percent_of_their_mean_size": 29.4}, "r²SCAN against HSE06": {"on_each_member's_sign": {"agree": 2, "disagree": 0}, "on_each_pair's_order": {"agree": 1, "disagree": 0}, "mean_difference": -0.075, "mean_absolute_difference_as_percent_of_the_mean_size": 3.5, "mean_absolute_difference_in_changes_between_members_as_percent_of_their_mean_size": 5.9}, "RPBE against HSE06": {"on_each_member's_sign": {"agree": 2, "disagree": 0}, "on_each_pair's_order": {"agree": 1, "disagree": 0}, "mean_difference": -0.195, "mean_absolute_difference_as_percent_of_the_mean_size": 9.2, "mean_absolute_difference_in_changes_between_members_as_percent_of_their_mean_size": 17.6}}}, {"quantity": "the top's height over the separated reactants, with the site neutral, any molecule in the gas and any carrier at the band edge of Si, in eV", "methods_and_checks": ["Plane-wave PAW DFT, with waves that fade out about a cutoff of 510 eV and end at 561, the one k-point (¼, ¼, ¼) and 0.01 eV of Gaussian smearing. A learned potential proposed each route, and r²SCAN and HSE06 each relaxed its ends and its elastic band, unless a member's note says otherwise. The other hybrids are single points on HSE06's path, and the other functionals on r²SCAN's. Each member has its own lowest route, so the partner atoms can differ, as well as what the series changes. A route has a start and an end. Each is this route's own local minimum, with the reactants or the products side by side, and their lowest form can lie well under it. Against 10 measured activation energies of H₂'s reaction with dangling bonds and of the H's loss, with zero-point terms, HSE06 was 0.35 eV off on average (16% of their size). That missed our marks, but beat predicting no change between like cases. The others' mean misses were: HISS 0.36 eV (17%), r²SCAN 0.39 eV (18%). At the Si and Ge of a channel, its barriers counted from H₂ in the gas were on average 0.33 eV too low (21%), and its energies to free an H atom 0.48 eV too high (18%). Some of the measured barriers count from H₂ dissolved in the oxide, which could move that first error by 0.1 eV (6%) either way. Those are all in Si, SiGe, SiC or SiO₂, and no other material's, passivant's or step's energy was checked. On SiO₂ on Si(001) (model 3): The disorder of so small a cell leaves a built-in field of about 0.5 V/nm in the film, in HSE06, which shifts its levels with depth."], "members": [{"member": "a dangling bond on Si, backed by three Si (a model of the Pb1 centre), at H109, 1.0 Å into the Si from interface 1, Si(001) under SiO₂", "HSE06": 2.6, "HISS": 2.86, "r²SCAN": 2.51, "RPBE": 2.36}, {"member": "a dangling bond on Si, backed by two Si and one O, at H111, 0.7 Å into the Si from interface 2, Si(001) under SiO₂", "HSE06": 2.95, "HISS": 3.25, "r²SCAN": 2.87, "RPBE": 2.66}], "agreement": {"margin": 0.05, "all methods": {"on_each_member's_sign": {"agree": 2, "disagree": 0}, "on_each_pair's_order": {"agree": 1, "disagree": 0}}, "HISS against HSE06": {"on_each_member's_sign": {"agree": 2, "disagree": 0}, "on_each_pair's_order": {"agree": 1, "disagree": 0}, "mean_difference": 0.28, "mean_absolute_difference_as_percent_of_the_mean_size": 10.1, "mean_absolute_difference_in_changes_between_members_as_percent_of_their_mean_size": 11.4}, "r²SCAN against HSE06": {"on_each_member's_sign": {"agree": 2, "disagree": 0}, "on_each_pair's_order": {"agree": 1, "disagree": 0}, "mean_difference": -0.085, "mean_absolute_difference_as_percent_of_the_mean_size": 3.1, "mean_absolute_difference_in_changes_between_members_as_percent_of_their_mean_size": 2.9}, "RPBE against HSE06": {"on_each_member's_sign": {"agree": 2, "disagree": 0}, "on_each_pair's_order": {"agree": 1, "disagree": 0}, "mean_difference": -0.265, "mean_absolute_difference_as_percent_of_the_mean_size": 9.5, "mean_absolute_difference_in_changes_between_members_as_percent_of_their_mean_size": 14.3}}}]}